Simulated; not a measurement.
{"formula": "Li2AgMnCl6", "space_group": "P1", "property": "band gap", "method": {"name": "HSE06, without phonons or spin–orbit coupling", "program": "dft", "known_error": "In our tests HSE06 and r²SCAN disagreed on which magnets are half-metals, as on Co₂MnSi and Co₂FeSi, and we have no test of one spin's gap against measurement."}, "notes": ["HSE06 exaggerates a metal's splitting of the spins, and can make a half-metal of one that really has no such gap, or no moments.", "The calculation keeps the crystal's symmetry, so it could miss a gap that needs orbitals or charges to order, or atoms to pair.", "The remaining notes are on the crystal's structure and ground state.", "r²SCAN+U can choose the wrong magnetic order, or give one to a crystal that really has none."], "caution": "The crystal's structure or ground state is in some doubt; see the notes after the results.", "structure": {"cell": {"a": 6.356, "b": 6.502, "c": 6.849, "alpha": 64.18, "beta": 63.04, "gamma": 58.81}, "sites": [["Li", "1a", 0, 0, 0], ["Li", "1a", 0.4852, 0.4837, 0.5214], ["Ag", "1a", 0.1909, 0.1944, 0.4311], ["Mn", "1a", 0.6885, 0.6882, 0.9427], ["Cl", "1a", 0.0768, 0.7642, 0.7296], ["Cl", "1a", 0.298, 0.6197, 0.1956], ["Cl", "1a", 0.4249, 0.0804, 0.7082], ["Cl", "1a", 0.6004, 0.9194, 0.201], ["Cl", "1a", 0.7812, 0.4212, 0.713], ["Cl", "1a", 0.9076, 0.2923, 0.2087]], "relaxed_in": "r²SCAN+U (U = 1.7 eV on Mn)", "starting_structure": "a calculated one from the Alexandria database"}, "values": {"band_gap_eV": 0.0, "gap_of_one_spin_eV": 5.44, "sizes_of_the_largest_moments_within_atomic_spheres_μB": {"Mn": 4.3, "Ag": 0.32}}, "ground_state": {"method": "r²SCAN+U", "program": "dft", "energy_above_hull_meV_per_atom": 22, "band_gap_eV": 0.0, "magnetic_order": "ferrimagnetic"}, "notes_on_the_results": {"notes": ["The bands touch, cross or nearly do, so any gap is under 0.05 eV.", "The band edges aren't followed once the gap has closed, so how far the bands overlap or have crossed is unknown.", "It is a half-metal in HSE06: the minority spin has a gap of 5.44 eV, with the Fermi level about 1.1 eV above the gap's lower edge.", "In r²SCAN+U it is a half-metal too.", "The remaining notes are on the crystal's structure and ground state.", "The crystal comes out as a metal with its U, which suits insulators: a U favours moments, and an order of charges or orbitals that would open a gap can be missed."]}, "run_times": {"this_property": ["HSE06 single point with band energies, 2 runs (10 atoms, 80 k-points, bands at 6 k-points, spin-polarised): 1.8 to 3.1 min each on 16 vCPUs (Intel Xeon).", "PBEsol+U single point, 2 runs (10 atoms, 12 k-points, spin-polarised): 5 to 6 s each on 4 vCPUs.", "PBEsol+U search for the lowest filling of the orbitals (10 atoms, 12 k-points, spin-polarised, light settings): 9 s on 4 vCPUs (Intel Xeon).", "Together these used 81 vCPU-minutes."]}}